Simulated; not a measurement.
{"formula": "Ca2YSbO6", "space_group": "R3", "property": "Pockels effect", "method": {"name": "r²SCAN perturbation theory for χ⁽²⁾, the Raman tensors, the Born charges and the vibrations at Γ, in a clamped cell at 0 K and at low optical frequency", "program": "The DFT code, with our own scripts for combining those by Veithen, Gonze and Ghosez's formula", "known_error": "In our tests on ten bulk crystals with gaps over 1.5 eV in r²SCAN, a main entry was typically 16% from the measured one and 0.6 to 1.3 times it, but three or four times off against films of AlN and GaN, and other entries were rougher."}, "notes": ["r is in Voigt's notation, with x along a and z along c. Symmetry gives the entries that aren't listed, and all change sign in the inverted crystal.", "Each largest value is over all polarisations of the light and directions of the field. The field's sense, which isn't given, is the one that makes r positive, and its parts' signs follow that.", "A field E changes the refractive index n by −n³rE/2.", "The values leave out spin–orbit coupling.", "The remaining notes are on the crystal's structure and ground state.", "The gap in r²SCAN is typically 20 to 30% too narrow, by our tests."], "structure": {"cell": {"a": 5.688, "c": 14.411}, "sites": [["Ca", "3a", 0, 0, 0], ["Ca", "3a", 0, 0, 0.4979], ["Y", "3a", 0, 0, 0.2253], ["Sb", "3a", 0, 0, 0.7195], ["O", "9b", 0.0085, 0.4051, 0.4576], ["O", "9b", 0.0816, 0.711, 0.2993]], "relaxed_in": "r²SCAN", "starting_structure": "a calculated one from the Alexandria database"}, "values": {"largest_r_pm_per_V": 2.32, "largest_n3r_pm_per_V": 15.7, "largest_n3r_over_the_permittivity_along_the_field_pm_per_V": 0.97, "of_the_largest_r": {"light_polarised": "along c", "field": "along c", "electrons_part_pm_per_V": 0.51, "ions_part_pm_per_V": 1.81, "clamped_permittivity_along_the_field": 16.2, "vibrations_that_give_most": [{"frequency_cm-1": 161, "part_pm_per_V": 1.19, "kinetic_energy": "67% on Ca, 12% on Sb and 11% on O"}, {"frequency_cm-1": 589, "part_pm_per_V": 0.4, "kinetic_energy": "95% on O"}]}, "r_pm_per_V": {"r33": 2.32, "r22": -0.57, "r41": 0.15, "r11": 0.13, "r51": -0.12, "r13": 0.03}, "electrons_parts_pm_per_V": {"r33": 0.51, "r22": -0.36, "r41": 0.0, "r11": 0.0, "r51": -0.07, "r13": -0.07}, "ions_parts_pm_per_V": {"r33": 1.81, "r22": -0.22, "r41": 0.15, "r11": 0.13, "r51": -0.05, "r13": 0.1}, "refractive_indices_for_light_polarised": {"across c": 1.917, "along c": 1.891}}, "ground_state": {"method": "r²SCAN", "program": "dft", "energy_above_hull_meV_per_atom": 22, "magnetic_order": "none"}, "notes_on_the_results": {"notes": ["The electrons' response keeps r²SCAN's own gap, which is about 4.7 eV on its k-mesh, though a mesh can miss the band edges. The cell is clamped, as above its acoustic resonances, so the part that a piezoelectric strain adds is left out.", "The product n³r is largest for about the same light and field as r.", "The ratio of n³r to the clamped permittivity along the field is largest for about the same light and field as r.", "The remaining notes are on the crystal's structure and ground state.", "The crystal lies 22 meV per atom above another structure of this formula, one from our own calculations in space group P2_1/c."]}, "run_times": {"this_property": ["r²SCAN DFPT Raman tensors and χ⁽²⁾ with their ground state (10 atoms, 3×3×3 k-mesh, 4×4×4 k-mesh for the density and further k-points of its own for the field's response): 44 s on 16 vCPUs (Intel Xeon).", "r²SCAN DFPT Γ-point phonons, permittivity and Born charges with their ground state (10 atoms, 4×4×4 k-mesh, further k-points of its own for the field's response): 21 s on 16 vCPUs (Intel Xeon).", "Together these used 17 vCPU-minutes."]}}